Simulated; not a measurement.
{"formula": "YAuSn", "space_group": "F-43m", "property": "lattice thermal conductivity", "of": {"temperature_K": 600}, "method": {"name": "the phonons' Boltzmann equation with three-phonon, four-phonon and isotope scattering, and wave-like tunnelling between branches, on forces from r²SCAN", "program": "The DFT code, phono3py 4.13 and FourPhonon 1.3, with our own scripts for the force constants", "known_error": "In our test of r²SCAN near 300 K on 44 crystals that are bonded in three dimensions, it lay typically 13% above single crystals' measured values and 50% above polycrystals', and one in ten was off by a factor of 2."}, "notes": ["The crystal is taken as perfectly ordered, and any mixing of its elements on one kind of site, as in a solid solution, would usually lower the conductivity, and greatly if their masses differ widely.", "The conductivity is a mean over directions, for the perfect lattice as it is at 0 K, whether or not that survives to this temperature.", "The force constants were fitted to the forces in 78 randomly displaced supercells, without the long-range forces of Born charges, for which the crystal's gap in r²SCAN is too narrow.", "The strongest bonds set the cubic forces' share, which says little of a loosely held atom.", "The carriers' medians are weighted by the heat that each mode carries, and that of the free path needn't be the product of the other two. These medians follow whichever modes still carry the heat, so more scattering can raise them.", "Branches are counted from the lowest at each wavevector.", "The phonons' mesh has 4,913 wavevectors, and a listed mode's share of the heat is that of all its equivalent wavevectors together. The modes nearest Γ also stand for the longer waves that the mesh misses, so their shares, and those of the lowest frequencies, depend on the mesh.", "Tunnelling between branches is in the conductivity, and is left out of the shares of the heat and of the medians.", "Wavevectors q are in the reciprocal axes of the conventional cell.", "The values leave out spin–orbit coupling.", "The remaining notes are on the crystal's structure and ground state.", "In an intermetallic compound, boride, carbide or silicide of a transition metal, the gap in r²SCAN can be too wide as well as too narrow.", "With spin–orbit coupling a gap in r²SCAN is usually too narrow, so it needn't be nearer the real one than the gap without."], "values": {"conductivity_W_per_m_K": 2.7, "isotopically_pure_conductivity_W_per_m_K": 2.7, "conductivity_in_100_nm_grains_W_per_m_K": 1.7, "frequency_below_which_heat_is_carried_in_100_nm_grains_cm-1": {"50%": 51, "90%": 122}, "percent_of_heat_by_the_lowest_three_branches_in_100_nm_grains": 82, "lattice_thermal_diffusivity_mm2_per_s": 1.6, "isochoric_heat_capacity_MJ_per_m3_K": 1.64, "heat_carriers": {"median_free_path_nm": 37, "median_speed_km_per_s": 2.1, "median_lifetime_ps": 15, "percent_of_heat_capacity_that_carries_half_the_heat": 0.66}, "frequency_below_which_heat_is_carried_cm-1": {"50%": 37, "90%": 110}, "percent_of_heat_by_frequency_cm-1": {"0 to 20": 13, "20 to 40": 44, "40 to 60": 17, "60 to 80": 11, "80 to 100": 4, "100 to 120": 4, "120 to 140": 3, "over 140": 4}, "percent_of_heat_by_branch": {"1": 27, "2": 20, "3": 41, "4": 3, "5": 2, "6": 2, "7 to 9": 4}, "modes_that_carry_the_most_heat": [{"branch": 3, "at": "q = (2/17, 0, 0)", "equivalent_wavevectors": 6, "frequency_cm-1": 23, "speed_km_per_s": 3.9, "lifetime_ps": 170, "percent_of_heat": 11.2}, {"branch": 3, "at": "q = (1/17, 1/17, 1/17)", "equivalent_wavevectors": 8, "frequency_cm-1": 21, "speed_km_per_s": 4.0, "lifetime_ps": 66, "percent_of_heat": 6.7}, {"branch": 3, "at": "q = (3/17, 1/17, 1/17)", "equivalent_wavevectors": 24, "frequency_cm-1": 38, "speed_km_per_s": 3.7, "lifetime_ps": 18, "percent_of_heat": 3.4}, {"branch": 2, "at": "q = (1/17, 1/17, 1/17)", "equivalent_wavevectors": 8, "frequency_cm-1": 11, "speed_km_per_s": 2.1, "lifetime_ps": 110, "percent_of_heat": 3.1}, {"branch": 1, "at": "q = (1/17, 1/17, 1/17)", "equivalent_wavevectors": 8, "frequency_cm-1": 11, "speed_km_per_s": 2.1, "lifetime_ps": 110, "percent_of_heat": 3.1}, {"branch": 1, "at": "q = (3/17, 3/17, 1/17)", "equivalent_wavevectors": 24, "frequency_cm-1": 26, "speed_km_per_s": 1.9, "lifetime_ps": 64, "percent_of_heat": 2.8}, {"branch": 1, "at": "q = (2/17, 2/17, 0)", "equivalent_wavevectors": 12, "frequency_cm-1": 17, "speed_km_per_s": 2.0, "lifetime_ps": 82, "percent_of_heat": 2.4}, {"branch": 3, "at": "q = (2/17, 2/17, 0)", "equivalent_wavevectors": 12, "frequency_cm-1": 33, "speed_km_per_s": 3.8, "lifetime_ps": 22, "percent_of_heat": 2.3}], "heat_capacity_weighted_anharmonic_linewidth_percent_of_frequency": 2.2, "cubic_forces_at_classical_thermal_displacements_percent_of_harmonic": 23, "four_phonon_percent_of_heat_carrying_phonons_scattering": 11, "tunnelling_percent_of_conductivity": 2}, "structure": {"cell": {"a": 6.697}, "sites": [["Y", "4a", 0, 0, 0], ["Au", "4c", 0.25, 0.25, 0.25], ["Sn", "4b", 0.5, 0.5, 0.5]], "relaxed_in": "r²SCAN", "starting_structure": "a calculated one from the Alexandria database"}, "ground_state": {"method": "r²SCAN", "program": "dft", "energy_above_hull_meV_per_atom": 0, "magnetic_order": "none"}, "notes_on_the_results": {"notes": ["The conductivity would be 14% higher without four-phonon scattering, and 2% lower in the relaxation-time approximation.", "Our own correction for the longest sound waves, which phono3py's mesh samples poorly, gives 13% of the conductivity.", "The grains' walls are taken to scatter every phonon. The conductivity in grains includes 0.06 W/(m K) of tunnelling, which was calculated again with the walls' scattering added to the modes' widths.", "By the fitted force constants, the lowest optical mode at Γ is 131 cm⁻¹, with 57% of its kinetic energy on Sn and 42% on Au; and the lowest mode of the waves that double the cell, at L, is 60 cm⁻¹, moving the atoms mostly across the wavevector, with 73% of its kinetic energy on Au, 15% on Y and 13% on Sn. A mode can be low because its atoms are heavy, so these shares needn't show which atom is held most loosely.", "A separate calculation of its harmonic spectrum, by frozen waves, found no imaginary mode at its own wavevectors.", "The remaining notes are on the crystal's structure and ground state.", "Spin–orbit coupling takes the ground state's density of states at the Fermi level from 0.00 to 0.03 per eV per atom."]}, "run_times": {"this_property": ["Drawing of randomly displaced supercells: 1 s on 4 vCPUs (AMD EPYC).", "r²SCAN single point, 76 runs: from 12 s (24 atoms, 36 k-points) to 89 s (30 atoms, 80 k-points) on 16 vCPUs, summing to 39 min.", "r²SCAN single point, 6 runs (18 atoms, 36 k-points): 42 to 70 s each on 4 vCPUs (Intel Xeon), summing to 6.4 min.", "phono3py and FourPhonon, phonon Boltzmann transport with three-phonon scattering and randomly sampled four-phonon processes, after a fit of force constants to given forces (3 atoms, 4,913 three-phonon q-points): 76 s on 16 vCPUs (Intel Xeon).", "Together these used 11 vCPU-hours."]}}